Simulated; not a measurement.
{"formula": "RbNaCu2I4", "space_group": "I222", "property": "refractive index and optical absorption", "method": {"name": "r²SCAN+rVV10 by independent particles, moved to HSE06's gap, without excitons, local fields, phonons or spin–orbit coupling", "program": "dft", "known_error": "In our tests on 54 crystals with direct gaps over 1.2 eV, it missed the refractive index measured below the gap by 3% on average, while Abbe numbers were about a quarter too high, and absorption near the edge was often only half the measured."}, "notes": ["If p, d or f levels of I form a band edge, spin–orbit coupling mixes them, which can brighten a weak or forbidden transition, though not one that parity forbids.", "The onsets share the error of HSE06's gap. In our tests on 80 compounds of Cu or Ag, HSE06 missed the measured gap by 0.35 eV on average, and was usually too narrow.", "Coordinates of k are in the reciprocal axes of the conventional cell.", "The remaining notes are on the crystal's structure and ground state.", "r²SCAN binds monovalent Cu in halides too weakly against divalent Cu and the metal, by 0.3 to 0.5 eV for each Cu atom in our tests against measurement. So it makes the real CuCl, CuBr and CuI unstable, and halides with less Cu too stable.", "r²SCAN+rVV10 puts Cu's and Ag's filled d levels too high, so such a compound's gap is typically 1 to 2 eV too narrow, and can close."], "caution": "Some of these results are doubtful; see the notes after them.", "structure": {"cell": {"a": 7.714, "b": 8.631, "c": 8.799}, "sites": [["Rb", "2a", 0, 0, 0], ["Na", "2c", 0, 0, 0.5], ["Cu", "4j", 0, 0.5, 0.1424], ["I", "8k", 0.2353, 0.3171, 0.8119]], "relaxed_in": "r²SCAN+rVV10", "starting_structure": "a calculated one from the Alexandria database"}, "values": {"refractive_index_at_long_wavelengths": 1.92, "electronic_permittivity": 3.67, "refractive_index_at_589_nm": 1.98, "refractive_index_at_589_nm_by_polarisation": {"along a": 2.01, "along b": 1.97, "along c": 1.96}, "birefringence_at_long_wavelengths": 0.064, "birefringence_at_589_nm": 0.054, "abbe_number": 18, "onset_of_direct_absorption_at_1_per_μm_eV": 4.09, "onset_above_band_gap_eV": 0.45, "onset_of_direct_absorption_at_10_per_μm_eV": 4.14, "direct_absorption_at_589_nm_per_μm": 0, "efficiency_of_an_ideal_solar_cell_0.5_μm_thick_by_direct_absorption_percent": 0.0}, "ground_state": {"method": "r²SCAN+rVV10", "program": "dft", "energy_above_hull_meV_per_atom": 89, "magnetic_order": "none"}, "notes_on_the_results": {"notes": ["Every transition is moved up by 1.07 eV, which makes the least direct gap 4.09 eV, as in HSE06. The band gap in HSE06 is 3.63 eV, and without phonons nothing is absorbed between the two.", "The transition across r²SCAN+rVV10's least direct gap, at a point near k = (0.53, 0, 0), is weak: its Kane energy 2|p|²/m is 0.89 eV, as a mean over polarisations (0.00 along a, 0.73 along b and 1.9 along c). The first transition at that point whose mean Kane energy is 1 eV or more lies 1.58 eV higher. But absorption is strong just above that gap, so the transition across the least direct gap doesn't describe the edge.", "The polarisations' onsets lie close together: their spread, from where one reaches 1 per μm to where all do, is 0.03 eV.", "Up to 11 eV, the mean ε₂, smoothed by 0.1 eV, has 5 peaks, of which the lowest in energy and the most prominent are 4.4 at 4.2 eV, 2.5 at 4.9 eV, 5.0 at 7.0 eV and 5.4 at 7.9 eV.", "Spin–orbit coupling, which is left out, narrows the least direct gap by 0.19 eV, and may move the onsets by as much."]}, "run_times": {"this_property": ["HSE06 single point with band energies (8 atoms, 32 k-points, bands at 2 k-points): 37 s on 16 vCPUs (Intel Xeon).", "r²SCAN+rVV10 single point with independent-particle optics (8 atoms, 4×4×4 k-mesh, 112 bands, k·p interpolation between the k-points): 90 s on 4 vCPUs (Intel Xeon).", "r²SCAN+rVV10 single point with independent-particle optics (8 atoms, 4×4×4 k-mesh, 1 k-point for the optics, 21 empty bands): 53 s on 4 vCPUs (Intel Xeon).", "Together these used 19 vCPU-minutes."]}}